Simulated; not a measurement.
{"formula": "Rh2AuIn", "space_group": "P4/mmm", "property": "relaxed structure and formation energy", "method": {"name": "r²SCAN", "program": "our DFT code", "known_error": "On alloys and other crystals with few anions or none in our tests, it missed measured formation enthalpies by 0.05 eV per atom and volumes by 1.5% on average. Its competing phases and elements may have used any of our builds. Put on one zero, their energies agreed within 0.13 meV per atom in nine of ten, but about one magnetic run in fifty ended in another state."}, "notes": ["The values with spin–orbit coupling rest on a further run, with no atom moved and the spins started along c. All the others leave it out. In our tests on six compounds, our DFT code and VASP differed by 0.01 eV per atom on average in the coupling's effect on the formation energy.", "The hull is built from a list of measured and predicted phases of these elements, in the same method. Most of those were relaxed by a learned potential and then loosely by DFT, which in a few left the potential's cell as it was.", "In our tests the cohesive energies of 22 transition metals missed by 0.4 eV per atom on average, and a compound carries its elements' errors in proportion.", "The states at the Fermi level are averaged over about 0.1 eV.", "The formation energy is relative to fcc Rh, fcc Au and tetragonal In.", "Our list of phases has no other structure of this formula, so none was compared.", "The magnetic orders were compared without spin–orbit coupling, which is strong on Rh, and can change which is lowest."], "caution": "Some of these results are doubtful; see the notes after them.", "structure": {"cell": {"a": 4.419, "c": 3.283}, "sites": [["Rh", "2e", 0, 0.5, 0.5], ["Au", "1a", 0, 0, 0], ["In", "1c", 0.5, 0.5, 0]], "relaxed_in": "r²SCAN", "before_relaxation": {"source": "a calculated one from the Alexandria database", "space_group": "P4/mmm", "cell": {"a": 4.47, "c": 3.303}, "sites": [["Rh", "2e", 0, 0.5, 0.5], ["Au", "1a", 0, 0, 0], ["In", "1c", 0.5, 0.5, 0]]}}, "values": {"formation_energy_eV_per_atom": -0.184, "energy_above_hull_meV_per_atom": 82, "cohesive_energy_eV_per_atom": 4.36, "band_gap_eV": 0.0, "states_at_fermi_level_per_eV_per_atom": 0.66, "unenhanced_sommerfeld_coefficient_mJ_per_K2_per_mol_of_atoms": 1.56, "density_g_per_cm3": 13.41, "volume_Å3_per_atom": 16.03, "magnetic_order": "ferromagnetic", "kind_of_order_is_decided_in_this_method": true, "net_moment_μB_per_formula_unit": 0.69, "formation_energy_with_spin_orbit_eV_per_atom": -0.196, "band_gap_with_spin_orbit_eV": 0.0, "states_at_fermi_level_with_spin_orbit_per_eV_per_atom": 0.69, "dimensions_of_bonding": 3, "is_polar": false, "nearest_neighbours_Å": {"Rh–Au": 2.75, "Rh–In": 2.75}, "neighbours": {"Rh": "4 Au at 2.75 Å, 4 In at 2.75 Å and 4 Rh at 3.12 Å", "Au": "8 Rh at 2.75 Å and 4 In at 3.12 Å", "In": "8 Rh at 2.75 Å and 4 Au at 3.12 Å"}, "shortest_distances_of_other_pairs_Å": {"Au–Au": 3.28, "In–In": 3.28}, "lowest_mixture_of_other_formulas": [{"formula": "Rh6AuIn5", "space_group": "Cmmm", "share_of_atoms": 0.6, "formation_energy_eV_per_atom": -0.443, "structure_is_from": "Alexandria"}, {"formula": "Au", "share_of_atoms": 0.2}, {"formula": "Rh", "share_of_atoms": 0.2}], "energy_above_that_mixture_meV_per_atom": 82}, "notes_on_the_results": {"notes": ["DFT reaches this structure both by itself and after a learned potential has taken the relaxation's first steps. No distortion of lower symmetry was looked for, except any that an order of spins or orbitals brings, so the crystal may be unstable against one.", "DFT often gives a metal weak moments that the real one lacks, so this one's may not be real."]}, "run_times": {"relaxation_and_ground_state": ["The learned potential PET-MAD, first guess at the structure, which DFT may not use (4 atoms): 14 s on 4 vCPUs (AMD EPYC).", "Our DFT code, r²SCAN single point, 6 runs (4 atoms): from 5 s (504 k-points, light settings) to 11 s (504 k-points, spin-polarised, light settings) on 4 vCPUs (AMD EPYC), summing to 47 s.", "Our DFT code, r²SCAN relaxation, 3 runs (4 atoms, spin-polarised): from 11 s (216 k-points, 4 steps) to 25 s (588 k-points, 9 steps) on 4 vCPUs (AMD EPYC), summing to 48 s.", "Our DFT code, r²SCAN relaxation, 2 runs (4 atoms, 3,240 k-points): 14 s (6 steps) and 19 s (spin-polarised, 5 steps) on 16 vCPUs (AMD EPYC).", "Our DFT code, r²SCAN single point, 4 runs (8 atoms, spin-polarised, light settings): from 32 s (256 k-points) to 1.7 min (252 k-points) on 4 vCPUs (AMD EPYC), summing to 4.1 min.", "Our DFT code, r²SCAN single point (16 atoms, 128 k-points, spin-polarised, light settings): 60 s on 16 vCPUs (AMD EPYC).", "Our DFT code, r²SCAN single point with band energies (4 atoms, 3,240 k-points, bands at 312 k-points, spin-polarised): 16 s on 16 vCPUs (AMD EPYC).", "Our DFT code, r²SCAN single point with density of states (4 atoms, 2,662 k-points, spin-polarised): 9 s on 16 vCPUs (AMD EPYC).", "Our DFT code, r²SCAN+SOC single point with density of states (4 atoms, 2,662 k-points): 25 s on 16 vCPUs (AMD EPYC).", "Together these used 62 vCPU-minutes."]}}